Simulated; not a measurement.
{"formula": "Ra2CmF8", "space_group": "C2/m", "property": "refractive index and optical absorption", "method": {"name": "r²SCAN by independent particles, moved to HSE06's gap, without excitons, local fields, phonons or spin–orbit coupling", "program": "dft", "known_error": "We have no test on magnets, and in our tests on 54 other crystals with direct gaps over 1.2 eV, it missed the refractive index measured below the gap by 3% on average."}, "notes": ["The onsets share the error of HSE06's gap. We have no test on such magnets, and in our tests on four magnetic dioxides of actinides HSE06 missed the measured gap by 0.3 eV on average.", "Coordinates of k are in the reciprocal axes of the conventional cell.", "The remaining notes are on the crystal's structure and ground state.", "Nearly all the compounds of Cm and Ra from which the hull is built are copies of like elements' compounds, so a missing competing phase is likelier than usual.", "A partly filled 5f shell has several states in r²SCAN, and a calculation can end in one that is up to 0.1 eV per atom above the lowest, with another gap and another ranking of the magnetic orders.", "The ground state's moments on curium are the spins alone, without the orbital moments that spin–orbit coupling brings. The real moments on curium, and their order, may be quite different, or they may vanish.", "r²SCAN puts the filled 5f levels of curium too high and the empty ones too low, so the real gap may be much wider than r²SCAN's, as it was by 1.5 to 2 eV in our tests of three dioxides.", "r²SCAN can choose the wrong magnetic order, or give one to a crystal that really has none."], "caution": "Some of these results are doubtful; see the notes after them.", "values": {"refractive_index_at_long_wavelengths": 1.68, "electronic_permittivity": 2.84, "refractive_index_at_589_nm": 1.79, "refractive_index_at_589_nm_by_polarisation": {"along b": 1.76, "at 3° from c": 1.77, "nearly perpendicular to the bc plane": 1.85}, "birefringence_at_long_wavelengths": 0.056, "birefringence_at_589_nm": 0.084, "abbe_number": null, "onset_of_direct_absorption_at_1_per_μm_eV": 2.2, "onset_above_band_gap_eV": 0.17, "onset_of_direct_absorption_at_10_per_μm_eV": 2.67, "direct_absorption_at_589_nm_per_μm": 0, "efficiency_of_an_ideal_solar_cell_0.5_μm_thick_by_direct_absorption_percent": 14.7}, "structure": {"cell": {"a": 16.75, "b": 4.244, "c": 5.499, "beta": 107.8}, "sites": [["Ra", "4i", 0.3312, 0, 0.3222], ["Cm", "2a", 0, 0, 0], ["F", "4i", 0.0907, 0, 0.3758], ["F", "4i", 0.119, 0, 0.9257], ["F", "4i", 0.2729, 0, 0.7557], ["F", "4i", 0.4887, 0, 0.2069]], "relaxed_in": "r²SCAN", "starting_structure": "a guess, made by putting other elements into another crystal's structure, with its cell estimated from like compounds, by learned potentials and a fit to DFT's volumes"}, "ground_state": {"method": "r²SCAN", "program": "dft", "energy_above_hull_meV_per_atom": 1, "magnetic_order": "ferromagnetic", "kind_of_order_is_decided_in_this_method": false}, "notes_on_the_results": {"notes": ["Every transition is moved up by 1.57 eV, which makes the least direct gap 2.14 eV, as in HSE06. The band gap in HSE06 is 2.03 eV, and without phonons nothing is absorbed between the two.", "The transition across r²SCAN's least direct gap, at the zone-boundary point k = (1, 0, −0.5), is forbidden or nearly so: its Kane energy 2|p|²/m is under 0.01 eV. No transition at that point up to 3.0 eV higher has a mean Kane energy of 1 eV.", "Some polarisation reaches 1 per μm at 2.15 eV, and at 2.49 eV all of them do, a spread of 0.33 eV. The first polarisation lies at 29° from c and the last at 49° from a, 30° apart. In between, the strongest absorption falls back to 0.64 per μm, at 2.34 eV.", "Up to 9 eV, the mean ε₂, smoothed by 0.1 eV, has 6 peaks, of which the lowest in energy and the most prominent are 1.3 at 2.8 eV, 2.1 at 5.7 eV, 0.69 at 6.9 eV and 0.80 at 8.5 eV.", "The mean index rises by 0.1779 from 656 to 486 nm, for an Abbe number of 4.5, which doesn't count, since the crystal absorbs at or near those wavelengths.", "Sunlight (AM1.5G) offers 13.9 mA/cm² above the band gap of 2.03 eV, of which a film 500 nm thick on a mirror, with no reflection at its front, absorbs 9.3 by direct transitions. With only the radiative loss of a perfect absorber with that gap, a film's efficiency would be 14.7%. That is as uncertain as the absorption near the edge.", "The shift exceeds the gap that it corrects, so the strength of the absorption near the edge is uncertain. Where that absorption is strong, the index is uncertain too, even at long wavelengths. In a magnet one shift for all transitions is crude, and those within an ion's own shell, which colour many such crystals, are missing. If p, d or f levels of Cm form a band edge, spin–orbit coupling mixes them, which can brighten a weak or forbidden transition, though not one that parity forbids, and can shrink the spread between polarisations. r²SCAN misplaces the f levels of Cm, so the transitions from or to them are unreliable.", "Spin–orbit coupling, which is left out, narrows the band gap by an estimated 0.06 eV, and may move the onsets by as much. The absorption at 589 nm could then be much stronger.", "The remaining notes are on the crystal's structure and ground state.", "The magnetic order is undecided, since the lowest states are too close to rank with confidence.", "The gap depends on the order: in r²SCAN and on the same k-points, another state, with opposed spins and no net moment, has a gap that is 0.05 eV wider."]}, "run_times": {"this_property": ["HSE06 single point with band energies, 2 runs (11 atoms, 48 k-points, bands at 4 k-points, spin-polarised): 3.8 to 7.4 min each on 16 vCPUs.", "PBEsol+U single point, 2 runs (11 atoms, 15 k-points, spin-polarised): 15 to 16 s each on 4 vCPUs (Intel Xeon).", "PBEsol+U search for the lowest filling of the orbitals (11 atoms, 15 k-points, spin-polarised, light settings): 11 s on 4 vCPUs (Intel Xeon).", "r²SCAN single point with independent-particle optics, 2 runs (11 atoms, 240 k-points, spin-polarised): 54 s (1 k-point for the optics, 38 empty bands) and 7.8 min (60 empty bands, k·p interpolation between the k-points) on 16 vCPUs (Intel Xeon).", "Together these used 5.4 vCPU-hours."]}}